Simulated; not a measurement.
{"formula": "KPbAcO3", "space_group": "P2_1/m", "property": "band gap", "method": {"name": "HSE06, without phonons or spin–orbit coupling, but for the values that name the coupling", "program": "dft", "known_error": "In our tests on 56 compounds of Tl, Pb or Bi, HSE06 without spin–orbit coupling missed the measured gap by 0.5 eV on average, and was usually too wide."}, "notes": ["HSE06's band edges were sought on its k-mesh, at points where the ground state's bands lie at or near their edges, and where its own levels pointed to a narrower gap. So a place that symmetry doesn't fix is usually taken from those bands, and is only rough.", "The change that spin–orbit coupling makes to the gap is from HSE06 made self-consistent with it.", "In our tests on 16 gaps under 4 eV, HSE06 with the coupling was 0.2 eV narrower than measured on average, and it can be 1 eV narrower in an ionic crystal.", "Coordinates of k are in the reciprocal axes of the conventional cell."], "values": {"band_gap_eV": 3.13, "gap_type": "indirect", "valence_top_at": "near k = (0.5, 0.45, −0.5)", "conduction_bottom_at": "zone-boundary point k = (0, 0, 0.5)", "least_direct_gap_eV": 3.29, "least_direct_gap_at": "zone-boundary point k = (0, 0, 0.5)", "band_gap_with_spin_orbit_eV": 2.96, "least_direct_gap_with_spin_orbit_eV": 3.16}, "structure": {"cell": {"a": 7.059, "b": 3.748, "c": 9.088, "beta": 94.38}, "sites": [["K", "2e", 0.1043, 0.25, 0.303], ["Pb", "2e", 0.7413, 0.25, 0.0195], ["Ac", "2e", 0.4021, 0.25, 0.6626], ["O", "2e", 0.1447, 0.25, 0.8335], ["O", "2e", 0.4949, 0.25, 0.162], ["O", "2e", 0.6914, 0.25, 0.5114]], "relaxed_in": "r²SCAN+rVV10", "starting_structure": "a calculated one from the Alexandria database"}, "ground_state": {"method": "r²SCAN+rVV10", "program": "dft", "energy_above_hull_meV_per_atom": 103, "band_gap_eV": 2.39, "band_gap_with_spin_orbit_eV": 2.22, "magnetic_order": "none"}, "run_times": {"this_property": ["HSE06 single point with band energies, 2 runs (12 atoms): 14 s (18 k-points, bands at 2 k-points) and 28 s (36 k-points, bands at 7 k-points) on 16 vCPUs (Intel Xeon).", "HSE06+SOC single point with band energies (12 atoms, 18 k-points, bands at 2 k-points): 7.7 min on 32 vCPUs (Intel Xeon).", "Together these used 4.3 vCPU-hours."]}}